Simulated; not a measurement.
{"formula": "BaGeO3", "space_group": "C2/c", "property": "refractive index and optical absorption", "method": {"name": "r²SCAN by independent particles, moved to HSE06's gap, without excitons, local fields, phonons or spin–orbit coupling", "program": "dft", "known_error": "In our tests on 54 crystals with direct gaps over 1.2 eV, it missed the refractive index measured below the gap by 3% on average, while Abbe numbers were about a quarter too high, and absorption near the edge was often only half the measured."}, "notes": ["The remaining notes are on the crystal's structure and ground state.", "The gap in r²SCAN is typically 20 to 30% too narrow, by our tests."], "structure": {"cell": {"a": 13.221, "b": 7.651, "c": 11.681, "beta": 111.69}, "sites": [["Ba", "4c", 0.25, 0.25, 0], ["Ba", "8f", 0.0869, 0.2404, 0.4993], ["Ge", "4e", 0, 0.8319, 0.25], ["Ge", "8f", 0.1243, 0.4577, 0.2468], ["O", "4e", 0, 0.3635, 0.25], ["O", "8f", 0.0479, 0.069, 0.8919], ["O", "8f", 0.1093, 0.3078, 0.7484], ["O", "8f", 0.1253, 0.409, 0.1037], ["O", "8f", 0.2212, 0.4085, 0.3885]], "relaxed_in": "r²SCAN", "starting_structure": "a calculated one from the Alexandria database"}, "values": {"refractive_index_at_long_wavelengths": 1.69, "electronic_permittivity": 2.86, "refractive_index_at_589_nm": 1.71, "refractive_index_at_589_nm_by_polarisation": {"along b": 1.69, "along a": 1.69, "perpendicular to the ab plane": 1.75}, "birefringence_at_long_wavelengths": 0.055, "birefringence_at_589_nm": 0.058, "abbe_number": 49, "onset_of_direct_absorption_at_1_per_μm_eV": 5.64, "onset_above_band_gap_eV": 0.23, "onset_of_direct_absorption_at_10_per_μm_eV": 6.41, "direct_absorption_at_589_nm_per_μm": 0, "efficiency_of_an_ideal_solar_cell_0.5_μm_thick_by_direct_absorption_percent": 0.0}, "measured": ["Measured on BaGeO3 (hexagonal): refractive index 1.678 (at 589 nm, least principal value).", "Measured on BaGeO3 (hexagonal): refractive index 1.726 (at 589 nm, greatest principal value)."], "ground_state": {"method": "r²SCAN", "program": "dft", "energy_above_hull_meV_per_atom": 0, "magnetic_order": "none"}, "notes_on_the_results": {"notes": ["Every transition is moved up by 1.13 eV, which makes the least direct gap 5.47 eV, as in HSE06. The band gap in HSE06 is 5.42 eV, and without phonons nothing is absorbed between the two.", "The transition across r²SCAN's least direct gap, at Γ, is weak: its Kane energy 2|p|²/m is 0.38 eV, as a mean over polarisations. That is summed over the 2 transitions within about 0.03 eV of the lowest. The first transition at that point whose mean Kane energy is 1 eV or more lies 0.17 eV higher.", "Some polarisation reaches 1 per μm at 5.62 eV, and at 6.06 eV all of them do, a spread of 0.44 eV. The first polarisation lies nearly perpendicular to the bc plane and the last perpendicular to the ab plane, 74° apart.", "Up to 12 eV, the mean ε₂, smoothed, has peaks of 3.0 at 8.4 eV and 2.9 at 10.4 eV.", "The onsets share the error of HSE06's gap. In our tests on crystals other than halides to which it gave 4 to 6 eV, HSE06 missed 14 measured band gaps by 0.4 eV on average, nearly always too narrow, and 28 edges of absorption by as much, either way."]}, "run_times": {"this_property": ["HSE06 single point with band energies (30 atoms, 15 k-points, bands at 5 k-points): 35 s on 16 vCPUs (AMD EPYC).", "r²SCAN single point with independent-particle optics (30 atoms, 30 k-points, 138 empty bands): 25 min on 4 vCPUs (AMD EPYC).", "r²SCAN single point with independent-particle optics (30 atoms, 30 k-points, 1 k-point for the optics, 88 empty bands): 18 s on 16 vCPUs (AMD EPYC).", "Together these used 1.9 vCPU-hours."]}}